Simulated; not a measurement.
{"formula": "CdPuF5", "space_group": "C2/c", "property": "electric field gradients and quadrupole couplings", "method": {"name": "r²SCAN+U (U = 1 eV on Pu)", "program": "dft", "known_error": "In our tests on 74 crystals, none a known magnet or with a U, 83 quadrupole couplings lay typically 10% from the measured ones, but small ones can be far off, and in four salts with nearly degenerate d orbitals Fe's Mössbauer splittings were mostly 1.6 to 3 times too large."}, "notes": ["The gradients are for atoms at rest. Vzz is the tensor's principal value of largest size. A site's number counts its element's sites in the structure's order.", "Spin–orbit coupling is left out, which can move the gradients at and beside Pu. In our tests it moved some heavy elements' by next to nothing, and Bi's in Bi₂Se₃ by over half.", "The gradients are those of the magnetic state, whose order, uneven filling of the orbitals or slight distortion can give a site a gradient or an asymmetry that the structure's symmetry forbids. Where it makes a site's atoms differ, the largest is given.", "The remaining notes are on the crystal's structure and ground state.", "With spin–orbit coupling a gap in r²SCAN+U is usually too narrow, so it needn't be nearer the real one than the gap without.", "r²SCAN+U can choose the wrong magnetic order, or give one to a crystal that really has none."], "caution": "The crystal's structure or ground state is in some doubt; see the notes after the results.", "structure": {"cell": {"a": 9.643, "b": 7.142, "c": 8.073, "beta": 114.33}, "sites": [["Cd", "4a", 0, 0, 0], ["Pu", "4e", 0, 0.4559, 0.25], ["F", "4e", 0, 0.123, 0.25], ["F", "8f", 0.0081, 0.319, 0.97], ["F", "8f", 0.2464, 0.0237, 0.6291]], "relaxed_in": "r²SCAN+U (U = 1 eV on Pu)", "starting_structure": "a calculated one from the Alexandria database"}, "values": {"sites": {"Cd": {"Vzz_1e21_V_per_m2": 10.1, "asymmetry": 0.19, "Vzz_axis": "at 88° to its shortest bond (to F)"}, "Pu": {"Vzz_1e21_V_per_m2": null}, "F1": {"Vzz_1e21_V_per_m2": -5.63, "asymmetry": 0.35}, "F2": {"Vzz_1e21_V_per_m2": -4.15, "asymmetry": 0.49}, "F3": {"Vzz_1e21_V_per_m2": 7.23, "asymmetry": 0.02}}}, "ground_state": {"method": "r²SCAN+U", "program": "dft", "energy_above_hull_meV_per_atom": 127, "magnetic_order": "ferromagnetic", "kind_of_order_is_decided_in_this_method": false}, "notes_on_the_results": {"notes": ["In 10²¹ V/m², Vzz comes out as −32.1 (asymmetry 0.23) at Pu. That isn't given as a value, since the f shell may be partly filled, and this calculation can't be relied on for which of its orbitals are filled.", "The remaining notes are on the crystal's structure and ground state.", "The ground state's moments on plutonium are the spins alone, without the orbital moments that spin–orbit coupling brings. The real moments on plutonium, and their order, may be quite different, or they may vanish.", "The magnetic order is undecided, since the lowest states are too close to rank with confidence.", "The gap depends on the order: in r²SCAN+U and on the same k-points, another state, with opposed spins and no net moment, has a gap that is 0.11 eV wider.", "The electrons with a U may settle in several states, and this is the lowest that a search found in this cell."]}, "run_times": {"this_property": ["r²SCAN+U single point with electric field gradients (14 atoms, 144 k-points, spin-polarised): 32 s on 16 vCPUs (Intel Xeon)."]}}